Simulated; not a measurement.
{"formula": "Sr4BiI5", "space_group": "C2/m", "property": "point defect", "of": {"defect": "Fe on Sr's site", "site": ["Sr", "4i", 0.4955, 0, 0.7559]}, "method": {"name": "HSE06 supercell at one k-point, with the atoms held where r²SCAN+rVV10 left them after a search in PBEsol, and corrected for its size", "program": "VASP 6.6.1, with our DFT code for the band gap and the permittivities, and pydefect 0.10.1 for the correction", "known_error": "Twelve levels of V to Ni in five semiconductors, none an oxide or halide, lay 0.2 eV too near the valence band on average and up to 0.75."}, "notes": ["Charges from +2 to −2 were calculated, in a supercell of 50 atoms whose images lie 12.5 Å apart. There, at one mean-value k-point, away from Γ, VASP relaxed 28 defect structures with PBEsol, and then, with r²SCAN+rVV10, the best at each charge that the defect held. A relaxation stops, often at its first step in the second functional, once it is predicted to gain under 4 meV more in the first or 8 meV in the second, and that gain is counted. One that runs out of steps may have up to 50 meV left. The size correction (after Kumagai and Oba) uses a static permittivity of 6.2 to 8.0 by axis. Of two sites it is on the one that is lowest at a charge of 0, by 0.23 eV in PBEsol. Its other charges were started only there, and on another site its levels may differ.", "Where Fe has a partly filled d or f shell, its levels are less sure, since its structures and spins come from semilocal functionals, and a hybrid too can misplace such a shell.", "An electron that might trap itself beside it wasn't sought. Only the nearest neighbours are listed, so longer bonds may be left out.", "The remaining notes are on the crystal's structure and ground state.", "Without spin–orbit coupling, the gap in r²SCAN+rVV10 of a compound of Pb, Bi or Po can be far wider than the real one, as it is in PbTe and Bi₂Te₃.", "With spin–orbit coupling a gap in r²SCAN+rVV10 is usually too narrow, so it needn't be nearer the real one than the gap without."], "values": {"host_band_gap_eV": 1.99, "stable_charges": [0, -1], "transition_levels": [{"charges": "0/-1", "above_valence_band_eV": 1.4, "below_conduction_band_eV": 0.59}]}, "structure": {"cell": {"a": 20.584, "b": 4.78, "c": 9.294, "beta": 106.03}, "sites": [["Sr", "4i", 0.1651, 0, 0.1063], ["Sr", "4i", 0.4955, 0, 0.7559], ["Bi", "2a", 0, 0, 0], ["I", "2c", 0, 0, 0.5], ["I", "4i", 0.3322, 0, 0.1509], ["I", "4i", 0.3278, 0, 0.6485]], "relaxed_in": "r²SCAN+rVV10", "starting_structure": "a calculated one from the Open Quantum Materials Database"}, "ground_state": {"method": "r²SCAN+rVV10", "program": "our DFT code", "energy_above_hull_meV_per_atom": 7, "magnetic_order": "none"}, "repeats": [{"of": "the study of a defect in HSE06", "report": ["Our DFT code repeated one HSE06 run for each charge that counts, on the structure that was picked from VASP's runs, with its own PAW files. Counting from the valence-band top, it has (0/−1) at 1.42 eV (1.40 eV). VASP's values are in brackets. The gap, the step from the supercell's k-point to the true valence-band top and the permittivity weren't repeated. Our DFT code's orbitals weren't examined, so VASP's runs decide which states count.", "VASP finds no donor level, and the states that our DFT code repeated give none."], "run_times": {"this_calculation": ["Our DFT code, HSE06 single point, 4 runs (50 atoms, 1 k-point): from 3.5 min to 18 min (spin-polarised, charged cell) on 16 vCPUs (Intel Xeon), summing to 47 min.", "pydefect, finite-size charge corrections, 2 runs: 2 s each on 4 vCPUs (Intel Xeon).", "Our DFT code, r²SCAN+rVV10 single point with band energies (10 atoms, 48 k-points, bands at 26 k-points): 10 s on 16 vCPUs (Intel Xeon).", "Together these used 13 vCPU-hours."]}}], "notes_on_the_results": {"notes": ["VASP then ran HSE06 on four of the defect's structures and on the perfect cell, with the atoms held. Those are the states that were stable in r²SCAN or might become so, with any other spin that lay lowest in PBEsol but that neither of the two could hold, and the hybrid hasn't tested any other charge. The valence-band top is the perfect cell's highest level, moved by r²SCAN's step from its k-point to the true top, and the gap of 2.0 eV is HSE06's by our DFT code. These values leave out spin–orbit coupling, which narrows the ground state's gap by 0.28 eV.", "As the Fermi level rises through the gap, the defect's charge goes from 0 to −1. (0/−1) lies 1.40 eV above the valence-band top and 0.59 eV below the conduction-band bottom. No positive state was found to be stable in the gap.", "Counting from the valence-band top, the study from r²SCAN+rVV10's energies, in the same gap, has (0/−1) at 1.32 eV.", "At a charge of 0, with four unpaired electrons and 96% of the atoms' spin on one Fe, it has 2 Bi at 2.65 Å and 1 I at 2.67 Å, where Sr had 2 Bi at 3.28 Å and 4 I at 3.32 to 3.41 Å (of which 3 I are now 4.18 to 4.38 Å away), and lies 1.2 Å off the site. At a charge of −1, with three unpaired electrons and 98% of the atoms' spin on one Fe, it has 2 Bi at 2.67 to 2.70 Å and 1 I at 2.75 Å, where Sr had 2 Bi at 3.28 Å and 4 I at 3.32 to 3.41 Å (of which 3 I are now 4.40 to 4.60 Å away), and lies 1.5 Å off the site.", "In HSE06 some of the charge is in a band at a charge of +2, so that state is left out."]}, "run_times": {"this_property": ["Our DFT code, r²SCAN single point, 2 runs (10 atoms): 7 s (24 k-points) and 32 s (96 k-points) on 4 vCPUs.", "Our DFT code, r²SCAN single point with band energies (10 atoms, 24 k-points, bands at 74 k-points): 14 s on 16 vCPUs (Intel Xeon).", "Our DFT code, r²SCAN single point with band energies, 2 runs (10 atoms): 13 s (48 k-points, bands at 4 k-points) and 30 s (24 k-points, bands at 37 k-points) on 4 vCPUs (Intel Xeon).", "Our DFT code, HSE06 single point with band energies (10 atoms, 30 k-points, bands at 2 k-points): 2.5 min on 16 vCPUs (Intel Xeon).", "Our DFT code, r²SCAN DFPT Γ-point phonons, permittivity and Born charges with their ground state (10 atoms, 36 k-points, further k-points of its own for the field's response): 2.2 min on 16 vCPUs (Intel Xeon).", "pydefect, finite-size charge corrections, 31 runs: 2 to 3 s each on 4 vCPUs, summing to 69 s.", "Its runs, timed or not, include those on the perfect crystal, and the semilocal search for the defect's structures."]}}